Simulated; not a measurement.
{"formula": "PtBi", "space_group": "P6_3/mmc", "property": "surface energy and work function", "of": {"face": "(0 0 0 1)", "termination": "half a plane of Bi, with Pt at 1.38 Å beneath it as cut"}, "method": {"name": "r²SCAN on a slab", "program": "dft", "known_error": "In our r²SCAN tests, work functions were 0.2 eV too low on average and up to 0.7 (37 faces of 16 crystals), and five elements' mean surface energies within 21% of measurement; compounds' are untested."}, "notes": ["The surface stress is rough: in our test on one face of a metal, it went from 0.8 to 1.9 N/m with the mesh and the thickness.", "The cut leaves half of one plane on each side, and a face that ends in a whole plane can have very different values.", "The cut breaks 18.1 Pt–Bi (2.88 Å) and 6.0 Pt–Pt (2.77 Å) bonds per nm², for the two new faces together.", "The slab is bare and stoichiometric. A learned potential (PET-OMat) chose its cut and starting positions, from which r²SCAN relaxed it. A reconstruction may have been missed, and no other thickness was tried.", "The values leave out spin–orbit coupling."], "caution": "The crystal's structure or ground state is in some doubt; see the notes after the results.", "structure": {"cell": {"a": 4.381, "c": 5.539}, "sites": [["Pt", "2a", 0, 0, 0], ["Bi", "2c", "1/3", "2/3", 0.25]], "relaxed_in": "r²SCAN", "starting_structure": "a measured one from the Crystallography Open Database", "slab": {"atoms": 24, "thickness_A": 16.6, "surface_cell": {"a": 4.38, "b": 7.59, "gamma": 90.0}}}, "values": {"surface_energy_J_per_m2": 1.01, "work_function_eV": 4.46, "tensile_surface_stress_averaged_over_directions_N_per_m": 1.9, "outer_atoms_move_out_from_slab_middle_A": {"Bi": -0.04}}, "ground_state": {"method": "r²SCAN", "program": "dft", "energy_above_hull_meV_per_atom": 0, "magnetic_order": "none"}, "notes_on_the_results": {"notes": ["Another cut of this face gives 1.12 J/m², as the mean of its two sides.", "The remaining notes are on the crystal's structure and ground state.", "Learned potentials relaxed some other structures of this formula and put them higher, and DFT didn't calculate them, so one may still be lower."]}, "run_times": {"this_property": ["The learned potential PET-OMat, first guess at the structure, which DFT may not use (4 atoms): 9 s on 4 vCPUs (AMD EPYC).", "The learned potential PET-OMat, screening and relaxations of candidate slabs, 3 runs (at most 112 atoms): from 28 s (1 face) to 83 s (13 faces) on 16 vCPUs, summing to 2.4 min.", "r²SCAN relaxation in a fixed cell, 4 runs (cell with vacuum): from 16 s (12 atoms, 81 k-points, 5 steps) to 75 s (24 atoms, 45 k-points, 5 steps) on 16 vCPUs (AMD EPYC), summing to 2.5 min.", "r²SCAN single point, 4 runs: from 14 s (8 atoms, 1,248 k-points) to 1.8 min (24 atoms, 104 k-points, cell with vacuum) on 16 vCPUs (AMD EPYC), summing to 3.1 min.", "r²SCAN single point, 4 runs: from 18 s (4 atoms, 2,028 k-points) to 49 s (4 atoms, 2,400 k-points) on 4 vCPUs (AMD EPYC), summing to 2.2 min.", "Together these used 2.3 vCPU-hours.", "These runs were for 4 cuts of its faces together."]}}